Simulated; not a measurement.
{"formula": "LiBiP2O7", "space_group": "P2_1", "property": "effective masses", "method": {"name": "r²SCAN without spin–orbit coupling or phonons, as the bare bands' conductivity masses, averaged over each edge's carriers at 300 K", "program": "The DFT code and BoltzTraP2 26.3.1"}, "notes": ["A carrier's mass is the harmonic mean over directions.", "The distance to the next band is the least at one k-point, among the states within 0.1 eV of the edge.", "Spin–orbit coupling on its heavy atoms can change the masses markedly.", "Coordinates of k are in the reciprocal axes of the conventional cell.", "The remaining notes are on the crystal's structure and ground state.", "With spin–orbit coupling a gap in r²SCAN is usually too narrow, so it needn't be nearer the real one than the gap without."], "caution": "Some of these results are doubtful; see the notes after them.", "structure": {"cell": {"a": 4.757, "b": 8.958, "c": 7.346, "beta": 111.1}, "sites": [["Li", "2a", 0.1932, 0, 0.1515], ["Bi", "2a", 0.2376, 0.3482, 0.2507], ["P", "2a", 0.1323, 0.0591, 0.5639], ["P", "2a", 0.4242, 0.673, 0.063], ["O", "2a", 0.1769, 0.5641, 0.4221], ["O", "2a", 0.1434, 0.1005, 0.3678], ["O", "2a", 0.2373, 0.5293, 0.036], ["O", "2a", 0.2321, 0.8124, 0.0362], ["O", "2a", 0.2684, 0.9042, 0.6342], ["O", "2a", 0.3904, 0.1686, 0.0684], ["O", "2a", 0.3456, 0.1812, 0.7145]], "relaxed_in": "r²SCAN", "starting_structure": "a calculated one from the Materials Project"}, "values": {"electron_mass_mₑ": 2.0, "electron_masses_by_direction_mₑ": {"at 7° from the normal to the bc plane": 1.6, "along b": 1.8, "at 7° from c": 3.5}, "electron_density_of_states_mass_mₑ": 3.0, "effective_density_of_conduction_states_at_300_K_per_cm3": 1.3e+20, "conduction_bottom_at": "near k = (0.27, 0, −0.05)", "distance_to_the_next_conduction_band_eV": 0.23, "hole_mass_mₑ": 5.7, "hole_masses_by_direction_mₑ": {"at 4° from a": 3.9, "along b": 4.1, "at 4° from the normal to the ab plane": 40}, "hole_density_of_states_mass_mₑ": 6.8, "effective_density_of_valence_states_at_300_K_per_cm3": 4.5e+20, "valence_top_at": "near k = (0.02, 0, −0.35)", "distance_to_the_next_valence_band_eV": 0.01}, "ground_state": {"method": "r²SCAN", "program": "dft", "energy_above_hull_meV_per_atom": 24, "magnetic_order": "none"}, "notes_on_the_results": {"notes": ["HSE06 puts the valence top at Γ, so the holes' masses may differ from these.", "The remaining notes are on the crystal's structure and ground state.", "The crystal's relaxation moved far from the starting structure.", "The crystal lies 24 meV per atom above another structure of this formula, one from the Materials Project in space group P2_1/c.", "Without spin–orbit coupling, a wide gap in r²SCAN of an oxide of Bi is typically within about 10% of the measured edge of absorption."], "on_the_method": {"known_error": "We have no test on bands as narrow as its holes', whose masses depend strongly on the functional, and whose real carriers often hop as small polarons."}}, "run_times": {"this_property": ["r²SCAN single point with band energies, 5 runs (22 atoms, 36 k-points): from 16 s (bands at 65 k-points) to 76 s (bands at 320 k-points) on 16 vCPUs, summing to 3.1 min.", "r²SCAN single point with band energies (22 atoms, 36 k-points, bands at 2 k-points): 25 s on 4 vCPUs (Intel Xeon).", "BoltzTraP2, band interpolation and Boltzmann transport (22 atoms, 7 bands, 558 irreducible k-points): 5 s on 4 vCPUs (Intel Xeon).", "Together these used 52 vCPU-minutes."]}}